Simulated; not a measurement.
{"formula": "Nb5MnRu6", "space_group": "Immm", "property": "relaxed structure and formation energy", "method": {"name": "r²SCAN", "program": "dft", "known_error": "On magnetic metals in our tests, it missed measured formation enthalpies by 0.08 eV per atom and volumes by 2% on average. Its competing phases and elements may have used any of our builds. Put on one zero, their energies agreed within 0.13 meV per atom in nine of ten, but about one magnetic run in fifty ended in another state."}, "notes": ["A learned potential took the relaxation's first steps, and DFT finished it. No distortion of lower symmetry was looked for, except any that an order of spins or orbitals brings, so the crystal may be unstable against one.", "The hull is built from a list of measured and predicted phases of these elements, in the same method. Most of those were relaxed by a learned potential and then loosely by DFT, which in a few left the potential's cell as it was.", "In our tests the cohesive energies of 22 transition metals missed by 0.4 eV per atom on average, and a compound carries its elements' errors in proportion.", "The states at the Fermi level are averaged over about 0.1 eV.", "A label such as Nb1 counts that element's sites, in the structure's order.", "The formation energy is relative to bcc Nb, antiferromagnetic δ-Mn (lower in r²SCAN than its usual form) and hcp Ru.", "Our list of phases has no other structure of this formula, so none was compared.", "r²SCAN can give a metal moments that are too large, or that the real one lacks, and can choose the wrong order."], "structure": {"cell": {"a": 4.396, "b": 6.427, "c": 13.136}, "sites": [["Nb", "2a", 0, 0, 0], ["Nb", "4i", 0, 0, 0.3357], ["Nb", "4j", 0.5, 0, 0.1577], ["Mn", "2d", 0.5, 0, 0.5], ["Ru", "4h", 0, 0.2407, 0.5], ["Ru", "8l", 0, 0.2557, 0.17]], "relaxed_in": "r²SCAN", "before_relaxation": {"source": "a calculated one from the Alexandria database", "space_group": "Immm", "cell": {"a": 4.397, "b": 6.563, "c": 13.127}, "sites": [["Nb", "2a", 0, 0, 0], ["Nb", "4i", 0, 0, 0.3345], ["Nb", "4j", 0.5, 0, 0.1557], ["Mn", "2d", 0.5, 0, 0.5], ["Ru", "4h", 0, 0.2358, 0.5], ["Ru", "8l", 0, 0.2574, 0.1696]]}}, "values": {"formation_energy_eV_per_atom": -0.291, "energy_above_hull_meV_per_atom": 20, "cohesive_energy_eV_per_atom": 6.39, "band_gap_eV": 0.0, "states_at_fermi_level_per_eV_per_atom": 0.59, "unenhanced_sommerfeld_coefficient_mJ_per_K2_per_mol_of_atoms": 1.39, "density_g_per_cm3": 10.07, "volume_Å3_per_atom": 15.47, "magnetic_order": "antiferromagnetic", "kind_of_order_is_decided_in_this_method": true, "net_moment_μB_per_formula_unit": 0.0, "dimensions_of_bonding": 3, "is_polar": false, "nearest_neighbours_Å": {"Nb–Ru": 2.66, "Mn–Ru": 2.69}, "neighbours": {"Nb1": "8 Ru (4 at 2.76 and 4 at 2.77 Å), 4 Nb at 3.02 Å and 2 Mn at 3.21 Å", "Nb2": "8 Ru (2 at 2.66, 4 at 2.70 and 2 at 2.73 Å), 2 Mn at 3.08 Å and 4 Nb at 3.21 Å", "Nb3": "8 Ru (2 at 2.66 and 6 at 2.75 Å) and 6 Nb (2 at 3.02 and 4 at 3.21 Å)", "Mn": "8 Ru (4 at 2.69 and 4 at 2.73 Å) and 6 Nb (4 at 3.08 and 2 at 3.21 Å)", "Ru1": "6 Nb (4 at 2.66 and 2 at 2.76 Å), 2 Mn at 2.69 Å and 5 Ru (1 at 3.09 and 4 at 3.13 Å)", "Ru2": "7 Nb at 2.70 to 2.77 Å, 1 Mn at 2.73 Å and 5 Ru (2 at 3.04, 2 at 3.13 and 1 at 3.14 Å)"}, "lowest_mixture_of_other_formulas": [{"formula": "NbRu", "space_group": "Immm", "share_of_atoms": 0.667, "formation_energy_eV_per_atom": -0.309, "structure_is_by_analogy": true}, {"formula": "NbMnRu2", "space_group": "Fm-3m", "share_of_atoms": 0.333, "formation_energy_eV_per_atom": -0.312, "structure_is_from": "the Materials Project"}], "energy_above_that_mixture_meV_per_atom": 20}, "run_times": {"relaxation_and_ground_state": ["The learned potential PET-OMat, first guess at the structure, which DFT may not use (12 atoms): 11 s on 4 vCPUs (Intel Xeon).", "r²SCAN single point (12 atoms, 48 k-points, spin-polarised): 13 s on 4 vCPUs (AMD EPYC).", "r²SCAN single point, 12 runs (spin-polarised): from 8 s (12 atoms, 243 k-points, light settings) to 41 s (24 atoms, 150 k-points, light settings) on 16 vCPUs, summing to 4.2 min.", "r²SCAN relaxation, 4 runs (spin-polarised): from 32 s (12 atoms, 192 k-points, 8 steps) to 57 s (24 atoms, 240 k-points, 5 steps) on 16 vCPUs, summing to 2.7 min.", "r²SCAN single point with band energies (24 atoms, 240 k-points, bands at 133 k-points, spin-polarised): 80 s on 16 vCPUs (AMD EPYC).", "Together these used 2.2 vCPU-hours."]}}